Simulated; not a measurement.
{"formula": "CaAc2Si2", "space_group": "P4/mbm", "property": "electric field gradients and quadrupole couplings", "method": {"name": "r²SCAN", "program": "dft", "known_error": "In our tests on 74 crystals, 83 quadrupole couplings of various elements lay typically 10% from the measured ones, and within 25% four times in five, though small ones can be far off."}, "notes": ["The gradients are for atoms at rest. Vzz is the tensor's principal value of largest size. A coupling is the size of eQVzz/h, for the isotope's tabulated quadrupole moment Q (Stone, IAEA, INDC(NDS)-0833, 2021).", "We haven't compared a gradient at Ac with measurement, so the known error doesn't cover it.", "The values leave out spin–orbit coupling."], "caution": "Some of these results are doubtful; see the notes after them.", "structure": {"cell": {"a": 7.993, "c": 4.737}, "sites": [["Ca", "2a", 0, 0, 0], ["Ac", "4h", 0.1791, 0.6791, 0.5], ["Si", "4g", 0.3918, 0.8918, 0]], "relaxed_in": "r²SCAN", "starting_structure": "a calculated one from the Alexandria database"}, "values": {"sites": {"Ca": {"Vzz_1e21_V_per_m2": 0.88, "asymmetry": 0.0, "Vzz_axis": "along c", "isotope": "43Ca", "quadrupole_coupling_size_MHz": 0.87, "highest_NQR_line_MHz": 0.186}, "Ac": {"Vzz_1e21_V_per_m2": 23.3, "asymmetry": 0.15}, "Si": {"Vzz_1e21_V_per_m2": 2.75, "asymmetry": 0.18}}}, "ground_state": {"method": "r²SCAN", "program": "dft", "energy_above_hull_meV_per_atom": 0, "magnetic_order": "none"}, "notes_on_the_results": {"notes": ["At Ac and Si, a coarser mesh of k-points may change the gradient by up to a quarter, or by 0.04 × 10²¹ V/m² where it is small."]}, "run_times": {"this_property": ["r²SCAN single point with electric field gradients (10 atoms, 1,296 k-points): 23 s on 16 vCPUs (Intel Xeon).", "r²SCAN single point with electric field gradients (10 atoms, 576 k-points): 18 s on 4 vCPUs (AMD EPYC).", "Together these used 7.3 vCPU-minutes."]}}